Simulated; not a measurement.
{"formula": "Li2CaH4", "space_group": "I4_1/amd", "property": "spin–orbit splittings at the band edges", "method": {"name": "r²SCAN with spin–orbit coupling", "program": "dft", "known_error": "In our tests on 11 semiconductors with no atom heavier than tellurium, r²SCAN's split-off energies were typically 5% under the measured ones (in Carrier and Wei, arXiv:cond-mat/0403409), while its gaps are usually too narrow, and its spin splittings have had only one test against measurement (Sakano et al., arXiv:1205.3005)."}, "notes": ["The bands, and so the gap, were made self-consistent with spin–orbit coupling, with no atom moved.", "The crystal has an inversion, which with time reversal keeps every level twofold, so no band's spins are split.", "Coordinates of k are in the reciprocal axes of the conventional cell.", "The remaining notes are on the crystal's structure and ground state.", "The gap in r²SCAN is typically 20 to 30% too narrow, by our tests."], "structure": {"origin_choice": 2, "cell": {"a": 6.712, "c": 6.523}, "sites": [["Li", "8c", 0, 0, 0], ["Ca", "4b", 0, 0.25, 0.375], ["H", "16h", 0, 0.0729, 0.7027]], "relaxed_in": "r²SCAN", "starting_structure": "a calculated one from the Alexandria database"}, "values": {"r²SCAN_gap_without_the_coupling_eV": 2.64, "r²SCAN_gap_with_the_coupling_eV": 2.64, "valence_top_at": "zone-boundary point k = (1, 0, 0)", "conduction_bottom_at": "Γ", "valence_spin_splitting_meV": 0, "valence_spin_splitting_coefficient_α_eV_Å": 0, "conduction_spin_splitting_meV": 0, "conduction_spin_splitting_coefficient_α_eV_Å": 0}, "ground_state": {"method": "r²SCAN", "program": "dft", "energy_above_hull_meV_per_atom": 55, "magnetic_order": "none"}, "notes_on_the_results": {"notes": ["Without the coupling, neither edge is a threefold level that lies clear of the other bands, so no split-off energy is given."]}, "run_times": {"this_property": ["r²SCAN+SOC single point with band energies (14 atoms, 4×4×4 k-mesh, with a search for the band edges over many further k-points): 3 s on 16 vCPUs (AMD EPYC)."]}}